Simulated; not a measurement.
{"formula": "HoMnGe", "space_group": "Pnma", "property": "orbital make-up of the electronic states", "method": {"name": "r²SCAN, with Löwdin's projections of the states", "program": "our DFT code", "known_error": "In our tests on 61 crystals, our DFT code and VASP agreed within 0.05 eV on a centre and 1 point on a share nine times in ten, but another choice of orbitals often changes a share by 10 to 60% of itself, and typically moves a centre by 0.1 eV, or by 0.3 for an early metal's d and 0.7 for a metal's p."}, "notes": ["Our DFT code projects the states on free atoms' orbitals, made orthogonal by Löwdin's method, and our own script averages over energy, so counts and shares are approximate.", "A shell's centre is the mean energy of the middle 80% of its filled states, over all its element's atoms, and its marks are the means around their 10% and 90% points. Its count includes its share of the bonds, so a formally empty shell has one too.", "Energies are from the Fermi level, and states are counted down to −12 eV, or −17 for Ho 5d, Ge 4s and Ge 4p. A shell may have gaps between its marks, so its centre is a mean and needn't be a level. Weight in a distant band can pull a mark far out, and the centre too.", "Densities of states are of both spins, and are converged to about 5%, except beside narrow peaks and in dips. Those at the Fermi level are averaged over about 0.1 eV, so beside a steep edge they take in its tail.", "The rest of the states lies in shells that aren't named, such as most elements' outer s, or in no orbital, as between the atoms. Most metals' empty p shells aren't projected on, so their neighbours' counts and shares take in part of that weight.", "The d shell of Ho is wide enough to take in part of the neighbours' states, so its weight in the filled states and at the Fermi level can be too high.", "The remaining notes are on the crystal's structure and ground state.", "Ho is calculated as trivalent, with its 4f electrons held in the core, so their moment and levels are left out. Its PAW file is pslibrary's, regenerated with an added f projector that was set by agreement with VASP.", "A non-collinear magnetic order, of which none was calculated, may be lower.", "r²SCAN can give a metal moments that are too large, or that the real one lacks, and can choose the wrong order.", "r²SCAN's large moments on Mn made several metals' volumes over 5% too large in our tests."], "values": {"filled_shells": {"Ho 5d": {"electrons_per_atom": 2.3, "centre_eV": -2.31, "lower_mark_eV": -7.1, "upper_mark_eV": -0.2}, "Mn 3d": {"electrons_per_atom": 5.5, "centre_eV": -3.14, "lower_mark_eV": -4.2, "upper_mark_eV": -1.1}, "Ge 4s": {"electrons_per_atom": 1.4, "centre_eV": -9.03, "lower_mark_eV": -9.8, "upper_mark_eV": -6.1}, "Ge 4p": {"electrons_per_atom": 3.4, "centre_eV": -2.77, "lower_mark_eV": -4.8, "upper_mark_eV": -1.1}}, "states_at_the_fermi_level_per_eV_per_atom": 0.82, "mean_states_per_eV_per_atom_in_ranges_from_the_fermi_level": {"−1.5 to 0 eV": 0.53, "−0.3 to 0 eV": 0.76, "0 to 0.3 eV": 0.58, "0 to 1.5 eV": 0.67}, "shares_at_the_fermi_level_percent": {"Ho 5d": 45, "Mn 3d": 36, "Ge 4p": 7, "Ge 4s": 1, "the rest": 11}, "states_at_the_fermi_level_per_eV_per_atom_of_its_element": {"Ho 5d": 1.11, "Mn 3d": 0.89, "Ge 4s": 0.012, "Ge 4p": 0.17}}, "structure": {"cell": {"a": 6.995, "b": 4.121, "c": 8.119}, "sites": [["Ho", "4c", 0.0236, 0.25, 0.1816], ["Mn", "4c", 0.1423, 0.25, 0.5618], ["Ge", "4c", 0.2723, 0.25, 0.8809]], "relaxed_in": "r²SCAN", "starting_structure": "a measured one from the Crystallography Open Database"}, "ground_state": {"method": "r²SCAN", "program": "our DFT code", "energy_above_hull_meV_per_atom": 0, "magnetic_order_without_4f_moments": "antiferromagnetic"}, "notes_on_the_results": {"notes": ["Within 1.5 eV of the Fermi level the density of states, per eV and atom and averaged over about 0.1 eV, is highest (1.15) at +1.00 eV. It stays above half of that from +0.83 to +1.43 eV. Within 1.5 eV of the Fermi level it is lowest (0.26) at −0.65 eV."]}, "run_times": {"this_property": ["Our DFT code, r²SCAN single point with density of states (12 atoms, 225 k-points, 1,280-point k-mesh for the density of states, spin-polarised): 2.6 min on 16 vCPUs (AMD EPYC)."]}}